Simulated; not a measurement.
{"formula": "Ti2CoNiIr2Ga2", "space_group": "P-4m2", "property": "plasma frequency and Fermi velocity", "method": {"name": "r²SCAN", "program": "The DFT code and BoltzTraP2 26.3.1", "known_error": "In our tests on 28 metals, its plasma frequencies missed the measured ones by 13% in the median and were mostly too high, most of all in the magnets Fe and FeSn, at 1.7 and 2.6 times the measured."}, "notes": ["BoltzTraP2 interpolated the bands from 105 irreducible k-points. The sums over the Fermi surface are at 300 K, without spin–orbit coupling. The plasma frequency is Drude's, unscreened. All electrons are taken to have one mean free path λ, which isn't calculated. Correlations that make electrons heavier are left out.", "These are the figures of the magnetic order that is given, and can change much with that order.", "The remaining notes are on the crystal's structure and ground state.", "r²SCAN can give a metal moments that are too large, or that the real one lacks, and can choose the wrong order."], "structure": {"cell": {"a": 4.248, "c": 6.004}, "sites": [["Ti", "2g", 0, 0.5, 0.2494], ["Co", "1a", 0, 0, 0], ["Ni", "1c", 0.5, 0.5, 0.5], ["Ir", "1b", 0.5, 0.5, 0], ["Ir", "1d", 0, 0, 0.5], ["Ga", "2g", 0, 0.5, 0.7504]], "relaxed_in": "r²SCAN", "starting_structure": "a calculated one from the Open Quantum Materials Database"}, "values": {"plasma_frequency_eV": 3.45, "rms_fermi_velocity_1e5_m_per_s": 3.65, "resistivity_times_mean_free_path_1e-16_ohm_m2": 15.4, "lowest_plasma_frequency_eV": 3.44, "highest_plasma_frequency_eV": 3.47, "resistivity_times_mean_free_path_along_best_axis_1e-16_ohm_m2": 15.3, "resistivity_times_mean_free_path_along_worst_axis_1e-16_ohm_m2": 15.4}, "ground_state": {"method": "r²SCAN", "program": "dft", "energy_above_hull_meV_per_atom": 0, "magnetic_order": "antiferromagnetic"}, "notes_on_the_results": {"notes": ["The plasma frequency is 3.44 eV in the ab plane and 3.47 along c, with a root mean square of 3.45. On their own k-mesh, these sums have 0.46 states per eV and atom at the Fermi level.", "The resistivity times λ is 15.4 × 10⁻¹⁶ Ω m² in the ab plane and 15.3 along c, with a harmonic mean of 15.4."]}, "run_times": {"this_property": ["r²SCAN single point with band energies, 3 runs (16 atoms, 384 k-points, spin-polarised): from 37 s (bands at 45 k-points) to 2.0 min (bands at 320 k-points) on 16 vCPUs (AMD EPYC), summing to 3.5 min.", "BoltzTraP2, band interpolation and Boltzmann transport, 2 runs (16 atoms, 12 bands): 3 s (45 irreducible k-points) and 3 s (105 irreducible k-points) on 4 vCPUs (AMD EPYC).", "Together these used 57 vCPU-minutes."]}}